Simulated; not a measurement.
{"formula": "YHS", "space_group": "P-6m2", "property": "spin–orbit splittings at the band edges", "method": {"name": "r²SCAN with spin–orbit coupling", "program": "dft", "known_error": "In our tests on 11 semiconductors with no atom heavier than tellurium, r²SCAN's split-off energies were typically 5% under the measured ones (in Carrier and Wei, arXiv:cond-mat/0403409), while its gaps are usually too narrow, and its spin splittings have had only one test against measurement (Sakano et al., arXiv:1205.3005)."}, "notes": ["The bands, and so the gap, were made self-consistent with spin–orbit coupling, with no atom moved.", "The remaining notes are on the crystal's structure and ground state.", "The gap in r²SCAN is typically 20 to 30% too narrow, by our tests."], "structure": {"cell": {"a": 3.745, "c": 3.749}, "sites": [["Y", "1a", 0, 0, 0], ["H", "1c", "1/3", "2/3", 0], ["S", "1f", "2/3", "1/3", 0.5]], "relaxed_in": "r²SCAN", "starting_structure": "a calculated one, made by putting other elements into a structure from the Materials Project or the Crystallography Open Database and relaxing it with the learned potential PET-OMat"}, "values": {"r²SCAN_gap_without_the_coupling_eV": 2.18, "r²SCAN_gap_with_the_coupling_eV": 2.18, "valence_top_at": "A", "conduction_bottom_at": "Γ", "valence_spin_splitting_meV": 0, "valence_spin_splitting_coefficient_α_eV_Å": "under 0.05", "conduction_spin_splitting_meV": 0, "conduction_spin_splitting_coefficient_α_eV_Å": "under 0.05"}, "ground_state": {"method": "r²SCAN", "program": "dft", "energy_above_hull_meV_per_atom": 0, "magnetic_order": "none"}, "notes_on_the_results": {"notes": ["Without the coupling, neither edge is a threefold level that lies clear of the other bands, so no split-off energy is given.", "Spins at the valence edge: the band's two branches lie within 1 meV of each other. Near A they have no splitting that is linear in k, or one with a coefficient under 0.05 eV Å.", "Spins at the conduction edge: the band's two branches lie within 1 meV of each other. Near Γ they have no splitting that is linear in k, or one with a coefficient under 0.05 eV Å."]}, "run_times": {"this_property": ["r²SCAN+SOC single point with band energies (3 atoms, 6×6×6 k-mesh, with a search for the band edges over many further k-points): 9 s on 4 vCPUs (Intel Xeon)."]}}